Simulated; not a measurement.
{"formula": "Na2TlAsBr6", "space_group": "R3", "property": "orbital make-up of the electronic states", "method": {"name": "r²SCAN+rVV10, with Löwdin's projections of the states", "program": "our DFT code", "known_error": "In our tests on 61 crystals, our DFT code and VASP agreed within 0.05 eV on a centre and 1 point on a share nine times in ten, but another choice of orbitals often changes a share by 10 to 60% of itself, and typically moves a centre by 0.1 eV, or by 0.3 for an early metal's d and 0.7 for a metal's p."}, "notes": ["Our DFT code projects the states on free atoms' orbitals, made orthogonal by Löwdin's method, and our own script averages over energy, so counts and shares are approximate.", "A shell's centre is the mean energy of the middle 80% of its filled states, over all its element's atoms, and its marks are the means around their 10% and 90% points. Its count includes its share of the bonds, so a formally empty shell has one too.", "Energies are from the valence-band top, and states are counted down to −17 eV. A shell may have gaps between its marks, so its centre is a mean and needn't be a level. Weight in a distant band can pull a mark far out, and the centre too.", "The shares of the highest filled and the lowest empty state are means over any states that are degenerate with them. Those within 0.3 eV can differ, since a flatter band nearby can outweigh that state.", "The rest of the states lies in shells that aren't named, such as most elements' outer s, or in no orbital, as between the atoms. Most metals' empty p shells aren't projected on, so their neighbours' counts and shares take in part of that weight.", "These states are calculated without spin–orbit coupling, which would split Br 4p and Tl 6p.", "The remaining notes are on the crystal's structure and ground state.", "Without spin–orbit coupling, the gap in r²SCAN+rVV10 of a halide of Tl or Pb is typically about 10% too narrow.", "With spin–orbit coupling a gap in r²SCAN+rVV10 is usually too narrow, so it needn't be nearer the real one than the gap without."], "structure": {"cell": {"a": 7.303, "c": 20.07}, "sites": [["Na", "3a", 0, 0, 0], ["Na", "3a", 0, 0, 0.4783], ["Tl", "3a", 0, 0, 0.186], ["As", "3a", 0, 0, 0.6684], ["Br", "9b", 0.0042, 0.3084, 0.7436], ["Br", "9b", 0.0418, 0.737, 0.5881]], "relaxed_in": "r²SCAN+rVV10", "starting_structure": "a calculated one from the Alexandria database"}, "values": {"filled_shells": {"Tl 6s": {"electrons_per_atom": 1.9, "centre_eV": -3.84, "lower_mark_eV": -5.2, "upper_mark_eV": -0.6}, "Tl 6p": {"electrons_per_atom": 0.8, "centre_eV": null, "lower_mark_eV": null, "upper_mark_eV": -1.6}, "As 4s": {"electrons_per_atom": 2.0, "centre_eV": -9.91, "lower_mark_eV": -14.5, "upper_mark_eV": -1.4}, "As 4p": {"electrons_per_atom": 2.4, "centre_eV": null, "lower_mark_eV": null, "upper_mark_eV": -3.4}, "Br 4p": {"electrons_per_atom": 5.4, "centre_eV": -2.1, "lower_mark_eV": -4.1, "upper_mark_eV": -1.1}}, "shares_within_0.3_eV_of_the_valence_band_top_percent": {"Br 4p": 70, "Tl 6s": 19, "As 4s": 8, "As 4p": 1, "Tl 6p": 1, "the rest": 1}, "shares_within_0.3_eV_of_the_conduction_band_bottom_percent": {"As 4p": 49, "Br 4p": 26, "Tl 6p": 15, "the rest": 10}, "shares_of_the_highest_filled_state_percent": {"Br 4p": 70, "Tl 6s": 20, "As 4s": 9, "Tl 6p": 1, "the rest": 1}, "shares_of_the_lowest_empty_state_percent": {"As 4p": 48, "Br 4p": 23, "Tl 6p": 19, "the rest": 10}}, "ground_state": {"method": "r²SCAN+rVV10", "program": "our DFT code", "energy_above_hull_meV_per_atom": 57, "magnetic_order": "none"}, "notes_on_the_results": {"notes": ["Part of Tl 6p lies far down, among the s bands, which pull its lower mark down to −14.6 eV, and can pull its centre too, which comes out at −4.55 eV, so neither is given as a value.", "Part of As 4p lies far down, among the s bands, which pull its lower mark down to −12.0 eV, and can pull its centre too, which comes out at −4.76 eV, so neither is given as a value."]}, "run_times": {"this_property": ["Our DFT code, r²SCAN+rVV10 single point with density of states (10 atoms, 4×4×4 k-mesh, 9×9×9 k-mesh for the density of states): 37 s on 16 vCPUs (Intel Xeon)."]}}